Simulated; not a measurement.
{"formula": "Pt5Bi8I3", "space_group": "C2/m", "property": "electric field gradients and quadrupole couplings", "method": {"name": "r²SCAN+rVV10", "program": "dft", "known_error": "In our tests on 74 crystals, 83 quadrupole couplings of various elements lay typically 10% from the measured ones, and within 25% four times in five, though small ones can be far off."}, "notes": ["The gradients are for atoms at rest. Vzz is the tensor's principal value of largest size. A coupling is the size of eQVzz/h, for the isotope's tabulated quadrupole moment Q (Stone, IAEA, INDC(NDS)-0833, 2021, and for Bi arXiv:2503.19488). A site's number counts its element's sites in the structure's order. The gradients are calculated with harder PAW data than usual, which can change the gradients at elements other than Bi by about a tenth.", "Spin–orbit coupling is left out, which can move the gradients at and beside Pt, Bi and I. In our tests it moved some heavy elements' by next to nothing, and Bi's in Bi₂Se₃ by over half."], "caution": "Some of these results are doubtful; see the notes after them.", "structure": {"cell": {"a": 18.519, "b": 3.951, "c": 13.55, "beta": 113.06}, "sites": [["Pt", "2a", 0, 0, 0], ["Pt", "4i", 0.3458, 0, 0.6276], ["Pt", "4i", 0.4448, 0, 0.8427], ["Bi", "4i", 0.0195, 0, 0.2817], ["Bi", "4i", 0.1773, 0, 0.2291], ["Bi", "4i", 0.1822, 0, 0.5281], ["Bi", "4i", 0.3974, 0, 0.0225], ["I", "2d", 0, 0.5, 0.5], ["I", "4i", 0.1843, 0, 0.8289]], "relaxed_in": "r²SCAN+rVV10", "starting_structure": "a calculated one from the Materials Project"}, "values": {"sites": {"Pt1": {"Vzz_1e21_V_per_m2": null}, "Pt2": {"Vzz_1e21_V_per_m2": null}, "Pt3": {"Vzz_1e21_V_per_m2": null}, "Bi1": {"Vzz_1e21_V_per_m2": 27.1, "asymmetry": 0.63, "Vzz_axis": "at 84° to its shortest bond (to Pt)", "isotope": "209Bi", "quadrupole_coupling_size_MHz": 277, "highest_NQR_line_MHz": 44.6}, "Bi2": {"Vzz_1e21_V_per_m2": -12.6, "asymmetry": 0.29, "Vzz_axis": "along b", "isotope": "209Bi", "quadrupole_coupling_size_MHz": 128, "highest_NQR_line_MHz": 21.3}, "Bi3": {"Vzz_1e21_V_per_m2": -29.8, "asymmetry": 0.69, "Vzz_axis": "at 46° to its shortest bond (to Pt)", "isotope": "209Bi", "quadrupole_coupling_size_MHz": 304, "highest_NQR_line_MHz": 48.6}, "Bi4": {"Vzz_1e21_V_per_m2": -24.0, "asymmetry": 0.93, "Vzz_axis": "at 19° to its shortest bond (to Pt)", "isotope": "209Bi", "quadrupole_coupling_size_MHz": 245, "highest_NQR_line_MHz": 37.9}, "I1": {"Vzz_1e21_V_per_m2": 13.1, "asymmetry": 0.39, "isotope": "127I", "quadrupole_coupling_size_MHz": 218, "highest_NQR_line_MHz": 63.5}, "I2": {"Vzz_1e21_V_per_m2": 24.7, "asymmetry": 0.36, "isotope": "127I", "quadrupole_coupling_size_MHz": 412, "highest_NQR_line_MHz": 120}}}, "ground_state": {"method": "r²SCAN+rVV10", "program": "dft", "energy_above_hull_meV_per_atom": 28, "magnetic_order": "none"}, "notes_on_the_results": {"notes": ["In 10²¹ V/m², Vzz comes out as +14.6 (asymmetry 0.30) at Pt1, −21.9 (asymmetry 0.62) at Pt2 and +14.5 (asymmetry 0.78) at Pt3. That isn't given as a value, since it's what is left of large parts that cancel, on which our codes have disagreed.", "By Löwdin's projections, Bi1's p orbital along the axis of Vzz holds 0.89 electrons, and the two across it 0.99 each on average; Bi3's p orbital along the axis of Vzz holds 1.07 electrons, and the two across it 0.93 each on average; Bi4's p orbital along the axis of Vzz holds 1.03 electrons, and the two across it 0.95 each on average. These counts move charge from anions to cations, so they compare only between sites with like neighbours, and to about 0.03 electron. In our tests an imbalance of under 0.2 electron followed the gradient poorly.", "At I1 and I2, a coarser mesh of k-points may change the gradient by up to a quarter, or by 0.04 × 10²¹ V/m² where it is small.", "Where the asymmetry is near 1, Vzz's sign and axis say little."]}, "run_times": {"this_property": ["r²SCAN+rVV10 single point with electric field gradients, 2 runs (16 atoms, 800 eV cutoff): 84 s (225 k-points) and 2.2 min (432 k-points) on 16 vCPUs (AMD EPYC).", "r²SCAN+rVV10 single point (16 atoms, 225 k-points): 46 s on 16 vCPUs (AMD EPYC).", "Together these used 71 vCPU-minutes."]}}